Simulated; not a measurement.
{"formula": "Tl2ZnBr8", "space_group": "C2/m", "property": "refractive index and optical absorption", "method": {"name": "r²SCAN+rVV10 by independent particles, moved to HSE06's gap, without excitons, local fields, phonons or spin–orbit coupling", "program": "dft", "known_error": "In our tests on 54 crystals with direct gaps over 1.2 eV, it missed the refractive index measured below the gap by 3% on average, while Abbe numbers were about a quarter too high, and absorption near the edge was often only half the measured."}, "notes": ["Local fields would lower the index and the absorption most for light polarised perpendicular to its chains. If p, d or f levels of Tl form a band edge, spin–orbit coupling mixes them, which can brighten a weak or forbidden transition, though not one that parity forbids, and can shrink the spread between polarisations.", "The onsets share the error of HSE06's gap. In our tests on 31 oxides and halides of Zn, Cd, Ga, In, Ge, Sn or Sb, HSE06's gap was nearly always narrower than the measured one, by 0.55 eV on average.", "The remaining notes are on the crystal's structure and ground state.", "The gap of a halide in r²SCAN+rVV10 is typically 25 to 35% too narrow, by our tests."], "caution": "Some of these results are doubtful; see the notes after them.", "structure": {"cell": {"a": 14.099, "b": 7.636, "c": 6.561, "beta": 90.68}, "sites": [["Zn", "2a", 0, 0, 0], ["Tl", "4i", 0.1674, 0, 0.5804], ["Br", "4i", 0.1726, 0, 0.1861], ["Br", "4i", 0.3392, 0, 0.7011], ["Br", "8j", 0.0644, 0.2427, 0.7626]], "relaxed_in": "r²SCAN+rVV10", "starting_structure": "a guess, made by putting other elements into a known structure and scaling its cell"}, "values": {"refractive_index_at_long_wavelengths": 2.1, "electronic_permittivity": 4.42, "refractive_index_at_589_nm": 2.27, "refractive_index_at_589_nm_by_polarisation": {"along b": 2.14, "at 32° from a": 2.31, "at 32° from c": 2.35}, "birefringence_at_long_wavelengths": 0.189, "birefringence_at_589_nm": 0.214, "abbe_number": null, "onset_of_direct_absorption_at_1_per_μm_eV": 2.4, "onset_above_band_gap_eV": 0.13, "onset_of_direct_absorption_at_10_per_μm_eV": 3.17, "direct_absorption_at_589_nm_per_μm": 0, "efficiency_of_an_ideal_solar_cell_0.5_μm_thick_by_direct_absorption_percent": 13.9}, "ground_state": {"method": "r²SCAN+rVV10", "program": "dft", "energy_above_hull_meV_per_atom": 66, "magnetic_order": "none"}, "notes_on_the_results": {"notes": ["Every transition is moved up by 0.76 eV, which makes the least direct gap 2.29 eV, as in HSE06. The band gap in HSE06 is 2.27 eV, and without phonons nothing is absorbed between the two.", "The transition across r²SCAN+rVV10's least direct gap, at Γ, is weak: its Kane energy 2|p|²/m is 0.58 eV, as a mean over polarisations. That is summed over the 2 transitions within about 0.03 eV of the lowest. The first transition at that point whose mean Kane energy is 1 eV or more lies 0.18 eV higher.", "Some polarisation reaches 1 per μm at 2.32 eV, and at 2.61 eV all of them do, a spread of 0.29 eV. The first polarisation lies along b and the last at 26° from a, 90° apart.", "Up to 9 eV, the mean ε₂, smoothed by 0.1 eV, has a peak of 3.3 at 4.6 eV.", "The mean index rises by 0.2101 from 656 to 486 nm, for an Abbe number of 6.1, which doesn't count, since the crystal absorbs at or near those wavelengths.", "Sunlight (AM1.5G) offers 9.4 mA/cm² above the band gap of 2.27 eV, of which a film 500 nm thick on a mirror, with no reflection at its front, absorbs 7.7. With only the radiative loss of a perfect absorber with that gap, a film's efficiency would be 13.9%.", "Spin–orbit coupling, which is left out, narrows the least direct gap by 0.10 eV, and may move the onsets by as much.", "The remaining notes are on the crystal's structure and ground state.", "The crystal's relaxation moved far from the starting structure."]}, "run_times": {"this_property": ["HSE06 single point with band energies (11 atoms, 30 k-points, bands at 5 k-points): 16 s on 16 vCPUs (Intel Xeon).", "r²SCAN+rVV10 single point with independent-particle optics (11 atoms, 48 k-points, 109 bands, k·p interpolation between the k-points): 1.9 min on 4 vCPUs (Intel Xeon).", "r²SCAN+rVV10 single point with independent-particle optics (11 atoms, 48 k-points, 1 k-point for the optics, 22 empty bands): 51 s on 4 vCPUs (Intel Xeon).", "Together these used 15 vCPU-minutes."]}}